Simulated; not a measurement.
{"formula": "HgCd3Se4", "space_group": "P-43m", "property": "point defect", "of": {"defect": "La on Hg's site"}, "method": {"name": "r²SCAN+rVV10 supercell at one k-point, searched from several starting structures in PBEsol, corrected for its size, and set against HSE06's band edges", "program": "VASP 6.6.1, with our DFT code for the band edges and the permittivity, and pydefect 0.10.1 for the correction"}, "notes": ["Charges from +1 to −1 were calculated, in a supercell of 48 atoms whose images lie 10.6 Å apart. There, at one mean-value k-point, away from Γ, VASP relaxed nine defect structures with PBEsol, and then, with r²SCAN+rVV10, the best at each charge that the defect held. A relaxation stops, often at its first step in the second functional, once it is predicted to gain under 4 meV more in the first or 8 meV in the second, and that gain is counted. One that runs out of steps may have up to 50 meV left. The size correction (after Kumagai and Oba) uses a static permittivity of 13.1.", "Only the nearest neighbours are listed, so longer bonds may be left out.", "The remaining notes are on the crystal's structure and ground state.", "Without spin–orbit coupling, a narrow gap in r²SCAN+rVV10 of a compound of Sb, Te, Hg or Tl can be too wide as well as too narrow.", "With spin–orbit coupling a gap in r²SCAN+rVV10 is usually too narrow, so it needn't be nearer the real one than the gap without."], "caution": "Some of these results are doubtful; see the notes after them.", "values": {"host_band_gap_eV": 1.07, "stable_charges": [1, 0], "further_charges_may_be_stable": true, "transition_levels": [{"charges": "+1/0", "above_valence_band_eV": 1.06, "below_conduction_band_eV": 0.01, "kind": "shallow donor"}], "formation_energy_with_fermi_level_at_valence_band_top_eV": {"+1": 0.51, "0": 1.57}, "formation_energy_with_fermi_level_in_mid_gap_eV": 1.05, "growth_for_these_energies": {"favours_the_defect": "most", "chemical_potentials_from_elements_at_0_K_eV": {"La": -5.13, "Hg": 0.0}, "in_equilibrium_with": ["the phases into which the crystal would decompose, in its place", "elemental Hg", "solid HgSe from the Materials Project", "solid La₁₀Se₁₉ from the Materials Project"]}}, "structure": {"cell": {"a": 6.112}, "sites": [["Hg", "1a", 0, 0, 0], ["Cd", "3c", 0, 0.5, 0.5], ["Se", "4e", 0.2516, 0.2516, 0.2516]], "relaxed_in": "r²SCAN+rVV10", "starting_structure": "a calculated one from the Alexandria database"}, "ground_state": {"method": "r²SCAN+rVV10", "program": "our DFT code", "energy_above_hull_meV_per_atom": 9, "magnetic_order": "none"}, "notes_on_the_results": {"notes": ["Aligned by the mean electrostatic potential, HSE06's valence-band top lies 0.26 eV below r²SCAN+rVV10's, and its conduction-band bottom 0.26 eV above r²SCAN+rVV10's, whose gap is 0.55 eV with the supercell's settings. These values leave out spin–orbit coupling, which narrows the ground state's gap by 0.11 eV. Unless it is said below, a deep level stays put while those edges move, so its depth changes by that edge's shift.", "The level (+1/0) is shallow: no deeper state of its electron was found by a search that began in PBEsol, and a hydrogen-like model with a calculated band mass of 0.083 free-electron masses binds it by under 0.01 eV.", "At a charge of +1, it has 4 Se at 2.85 Å, where Hg had 4 Se at 2.66 Å.", "These energies put the crystal 9 meV per atom above its competing phases of other formulas, which is within the functional's error, so it is taken as level with them, which narrows the chemical potentials' range or fixes them.", "Where La has a partly filled d or f shell, its levels are less sure, since r²SCAN misplaces such a shell. At a charge of −1 the extra electrons spread widely from each of the search's usual starting structures that settled in PBEsol, whose conduction band lies too low. So three distorted starting structures were relaxed again at a k-point where that band lies 0.08 eV higher. None gave a settled structure with those electrons localised in the gap. A DX centre isn't ruled out."], "on_the_method": {"known_error": "Twenty donors' levels were 0.15 eV from measured ones on average, but the seven deeper than 0.1 eV were 0.4 off and the worst 1.4; formation energies were 0.5 eV off for Schottky and Frenkel pairs, nearly all in halides, and a like calculation of neutral oxygen vacancies was 0.8 eV off."}}, "run_times": {"this_property": ["Our DFT code, r²SCAN single point, 2 runs (8 atoms): 7 s (54 k-points) and 10 s (256 k-points) on 4 vCPUs (AMD EPYC).", "Our DFT code, r²SCAN single point with band energies, 2 runs (8 atoms, 5×5×5 k-mesh): 6 s (bands at 2 k-points) and 14 s (bands at 36 k-points) on 4 vCPUs (AMD EPYC).", "Our DFT code, HSE06 single point (8 atoms, 5×5×5 k-mesh): 26 s on 16 vCPUs (AMD EPYC).", "Our DFT code, r²SCAN single point with band energies (8 atoms, 5×5×5 k-mesh, bands at 4 k-points): 6 s on 4 vCPUs (Intel Xeon 6975P-C).", "Our DFT code, r²SCAN DFPT Γ-point phonons, permittivity and Born charges with their ground state (8 atoms, 256 k-points, further k-points of its own for the field's response): 2.3 min on 4 vCPUs (AMD EPYC 9R45).", "pydefect, finite-size charge corrections, 9 runs: 2 to 5 s each on 4 vCPUs (Intel Xeon), summing to 21 s.", "Its runs, timed or not, include those on the perfect crystal, and any on an element, but not those behind its hull of competing phases."]}}